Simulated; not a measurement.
{"formula": "Zr2TiZn6", "space_group": "P6/mmm", "property": "Bader charges", "method": {"name": "r²SCAN, with Bader's analysis of the density", "program": "our DFT code", "known_error": "In our tests on over 100 crystals, our DFT code's and VASP's mean charges of an element differed by 0.01 e in the median, and by about 0.3 e at most, in perchlorates, where our DFT code's match a calculation with all the electrons."}, "notes": ["A Bader charge is not an oxidation state: in a salt it's usually smaller, and in an alloy it also counts how the atoms share the space.", "Our own script averages the atoms' charges, and gives any maximum of the density on a bond between two like atoms of a non-metal or metalloid to those atoms.", "Electrons between the atoms, as in an electride, count as an atom's unless the density has a maximum there.", "The remaining notes are on the crystal's structure and ground state.", "r²SCAN can give a metal moments that are too large, or that the real one lacks, and can choose the wrong order."], "values": {"mean_charges_e": {"Zr": 1.32, "Ti": 1.24, "Zn": -0.65}, "mean_basin_volumes_Å3": {"Zr": 15.5, "Ti": 12.5, "Zn": 17.3}}, "structure": {"cell": {"a": 7.414, "c": 3.096}, "sites": [["Zr", "2c", "1/3", "2/3", 0], ["Ti", "1a", 0, 0, 0], ["Zn", "6k", 0.3292, 0, 0.5]], "relaxed_in": "r²SCAN", "starting_structure": "a calculated one from the Alexandria database"}, "ground_state": {"method": "r²SCAN", "program": "our DFT code", "energy_above_hull_meV_per_atom": 61, "magnetic_order": "antiferromagnetic"}, "run_times": {"this_property": ["Our DFT code, r²SCAN single point with Bader charges (18 atoms, 384 k-points, spin-polarised): 3.1 min on 16 vCPUs (AMD EPYC)."]}}